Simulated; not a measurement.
{"formula": "ScWN3", "space_group": "R3c", "property": "spontaneous polarisation and its reversal", "method": {"name": "r²SCAN, with a search for a non-polar structure from which the Berry phase could be followed, at 0 K", "program": "The DFT code, with our own scripts for that search", "known_error": "In our tests on eight crystals a second program repeated the reference's energy within about 4 meV per atom, but those references all had sound paths to their crystals, and lay less than 200 meV per atom above them."}, "notes": ["The reference was relaxed with its symmetry held, and is given with its own axes, origin and order of sites.", "The search went on to far references, which take a large shear, or a shift of over 1.2 Å for some atom or 0.56 Å as a root mean square.", "Of four far references that were found, DFT was given only the two that a learned potential, PET-OMat, chose after relaxing each itself. No value here is the potential's.", "The values leave out spin–orbit coupling.", "The remaining notes are on the crystal's structure and ground state.", "The gap in r²SCAN is typically 20 to 30% too narrow, by our tests.", "With spin–orbit coupling a gap in r²SCAN is usually too narrow, so it needn't be nearer the real one than the gap without."], "caution": "Some of these results are doubtful; see the notes after them.", "values": {"spontaneous_polarisation_μC_per_cm2": null, "switching_barrier_upper_bound_meV_per_atom": null, "polar_well_depth_upper_bound_meV_per_atom": null, "ideal_switching_field_upper_bound_MV_per_cm": null, "reference_energy_above_the_crystal_meV_per_atom": 128, "reference_structure": {"space_group": "R-3c", "cell": {"a": 5.411, "c": 13.199}, "sites": [["Sc", "6a", 0, 0, 0.25], ["W", "6b", 0, 0, 0], ["N", "18e", 0.3928, 0, 0.25]]}}, "structure": {"cell": {"a": 5.318, "c": 14.16}, "sites": [["Sc", "6a", 0, 0, 0], ["W", "6a", 0, 0, 0.2207], ["N", "18b", 0.0545, 0.3402, 0.2782]], "relaxed_in": "r²SCAN", "starting_structure": "a calculated one from the Alexandria database"}, "ground_state": {"method": "r²SCAN", "program": "dft", "energy_above_hull_meV_per_atom": 49, "magnetic_order": "none"}, "notes_on_the_results": {"notes": ["No polarisation or barrier is given. The reference is a non-polar structure halfway to the reversed crystal, but it has no gap, or one under 0.15 eV, in r²SCAN (whose gaps are usually too narrow). Each atom is taken straight to a nearby place of its kind in the reversed copy, so routes on which a group turns far, and most on which layers slide, aren't tried.", "Another reference, in space group R-3c, lies 562 meV per atom above the crystal. It gives no polarisation, since it has no gap, or one under 0.15 eV, in r²SCAN (whose gaps are usually too narrow).", "With no path to it, a reference this high says little of how firmly the crystal is polar, and no depth is given for the polar well.", "A far one, in space group Pm-3m, lies 514 meV per atom above the crystal. It gives no polarisation, since it has no gap, or one under 0.15 eV, in r²SCAN (whose gaps are usually too narrow).", "A far one, in space group C2/m, lies 521 meV per atom above the crystal. It gives no polarisation, since it has no gap, or one under 0.15 eV, in r²SCAN (whose gaps are usually too narrow)."]}, "run_times": {"this_property": ["r²SCAN relaxation, 4 runs (10 atoms): from 7 s (108 k-points, 5 steps) to 15 s (108 k-points, 8 steps) on 4 vCPUs (AMD EPYC), summing to 41 s.", "r²SCAN relaxation, 5 runs (10 atoms): from 4 s (7×7×7 k-mesh, 3 steps) to 20 s (7×7×7 k-mesh, 7 steps) on 16 vCPUs (AMD EPYC), summing to 52 s.", "r²SCAN single point, 3 runs (10 atoms, 9×9×9 k-mesh): 8 to 38 s each on 4 vCPUs (AMD EPYC), summing to 59 s.", "r²SCAN single point (10 atoms, 864 k-points): 9 s on 16 vCPUs (AMD EPYC).", "r²SCAN single point with band energies, 2 runs (10 atoms, 7×7×7 k-mesh): 8 s (bands at 190 k-points) and 13 s (bands at 688 k-points) on 16 vCPUs (AMD EPYC).", "r²SCAN single point with band energies, 2 runs (10 atoms, 7×7×7 k-mesh): 8 s (bands at 11 k-points) and 16 s (bands at 22 k-points) on 4 vCPUs (AMD EPYC).", "The learned potential PET-OMat, screening of polarisation-switching paths (10 atoms, 4 paths): 22 s on 4 vCPUs (AMD EPYC).", "Together these used 32 vCPU-minutes."]}}